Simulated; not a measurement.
{"formula": "Ba5YS6", "space_group": "C2/m", "property": "electric field gradients and quadrupole couplings", "method": {"name": "r²SCAN+rVV10", "program": "dft", "known_error": "In our tests on 74 crystals, 83 quadrupole couplings of various elements lay typically 10% from the measured ones, and within 25% four times in five, though small ones can be far off."}, "notes": ["The gradients are for atoms at rest. Vzz is the tensor's principal value of largest size. A coupling is the size of eQVzz/h, for the isotope's tabulated quadrupole moment Q (Stone, IAEA, INDC(NDS)-0833, 2021). A site's number counts its element's sites in the structure's order."], "caution": "Some of these results are doubtful; see the notes after them.", "structure": {"cell": {"a": 7.634, "b": 13.182, "c": 7.597, "beta": 109.59}, "sites": [["Ba", "2a", 0, 0, 0], ["Ba", "4g", 0, 0.329, 0], ["Ba", "4h", 0, 0.1658, 0.5], ["Y", "2d", 0, 0.5, 0.5], ["S", "4i", 0.2753, 0, 0.7343], ["S", "8j", 0.2291, 0.3478, 0.7309]], "relaxed_in": "r²SCAN+rVV10", "starting_structure": "a calculated one from the Alexandria database"}, "values": {"sites": {"Ba1": {"Vzz_1e21_V_per_m2": 10.5, "asymmetry": 1.0, "isotope": "137Ba", "quadrupole_coupling_size_MHz": 59.8, "highest_NQR_line_MHz": 34.5}, "Ba2": {"Vzz_1e21_V_per_m2": -6.08, "asymmetry": 0.31, "isotope": "137Ba", "quadrupole_coupling_size_MHz": 34.7, "highest_NQR_line_MHz": 17.6}, "Ba3": {"Vzz_1e21_V_per_m2": 4.78, "asymmetry": 0.11, "isotope": "137Ba", "quadrupole_coupling_size_MHz": 27.3, "highest_NQR_line_MHz": 13.7}, "Y": {"Vzz_1e21_V_per_m2": 0.23, "asymmetry": 0.17}, "S1": {"Vzz_1e21_V_per_m2": 2.51, "asymmetry": 0.34, "Vzz_axis": "towards a neighbouring Y", "isotope": "33S", "quadrupole_coupling_size_MHz": 4.22, "highest_NQR_line_MHz": 2.15}, "S2": {"Vzz_1e21_V_per_m2": 2.49, "asymmetry": 0.19, "Vzz_axis": "towards a neighbouring Y", "isotope": "33S", "quadrupole_coupling_size_MHz": 4.17, "highest_NQR_line_MHz": 2.1}}}, "ground_state": {"method": "r²SCAN+rVV10", "program": "dft", "energy_above_hull_meV_per_atom": 27, "magnetic_order": "none"}, "notes_on_the_results": {"notes": ["By Löwdin's projections, S1's p orbital along the axis of Vzz holds 1.59 electrons, and the two across it 1.61 each on average; S2's p orbital along the axis of Vzz holds 1.59 electrons, and the two across it 1.61 each on average. These counts move charge from anions to cations, so they compare only between sites with like neighbours, and to about 0.03 electron. In our tests an imbalance of under 0.2 electron followed the gradient poorly.", "At Ba1, Ba2, Ba3 and Y, a coarser mesh of k-points may change the gradient by up to a quarter, or by 0.04 × 10²¹ V/m² where it is small.", "Where the asymmetry is near 1, Vzz's sign and axis say little.", "The remaining notes are on the crystal's structure and ground state.", "The ground state's Fermi level lies about 0.6 eV above a gap of about 2.3 eV, with 1 electron between them for every 12 atoms."]}, "run_times": {"this_property": ["r²SCAN+rVV10 single point with electric field gradients, 2 runs (12 atoms): 16 s (294 k-points) and 18 s (576 k-points) on 16 vCPUs (AMD EPYC).", "r²SCAN+rVV10 single point (12 atoms, 294 k-points): 19 s on 16 vCPUs (AMD EPYC).", "Together these used 14 vCPU-minutes."]}}